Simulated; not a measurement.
{"formula": "Li2CoAlO4", "space_group": "C2/m", "property": "relaxed structure and formation energy", "method": {"name": "r²SCAN+U (U = 2.3 eV on Co)", "program": "dft", "known_error": "On oxides and halides with a U in our tests, it missed measured formation enthalpies by 0.03 eV per atom and volumes by 1% on average. Its competing phases and elements may have used any of our builds. Put on one zero, their energies agreed within 0.13 meV per atom in nine of ten, but about one magnetic run in fifty ended in another state."}, "notes": ["A learned potential took the relaxation's first steps, and DFT finished it. No distortion of lower symmetry was looked for, except any that an order of spins or orbitals brings, so the crystal may be unstable against one.", "The hull is built from a list of measured and predicted phases of these elements, in the same method. Most of those were relaxed by a learned potential and then loosely by DFT, which in a few left the potential's cell as it was.", "The energies of the metals with a U, and of O₂, F₂ and Cl₂, each have a shift that is fitted to measured formation enthalpies.", "A label such as O1 counts that element's sites, in the structure's order.", "The formation energy is relative to bcc Li, Co's fitted energy, fcc Al and O₂'s fitted energy.", "The relaxed crystal is itself among the listed phases, one from the Materials Project.", "In a compound of low-spin Fe, Co or Ni without moments, the gap in r²SCAN+U can be too wide as well as too narrow."], "structure": {"cell": {"a": 9.548, "b": 2.8, "c": 4.844, "beta": 99.77}, "sites": [["Li", "4i", 0.2555, 0, 0.7551], ["Co", "2a", 0, 0, 0], ["Al", "2d", 0, 0.5, 0.5], ["O", "4i", 0.1089, 0, 0.3733], ["O", "4i", 0.3911, 0, 0.1337]], "relaxed_in": "r²SCAN+U (U = 2.3 eV on Co)", "before_relaxation": {"source": "a calculated one from the Materials Project", "space_group": "C2/m", "cell": {"a": 9.766, "b": 2.874, "c": 5.015, "beta": 99.63}, "sites": [["Li", "4i", 0.2527, 0, 0.7501], ["Co", "2a", 0, 0, 0], ["Al", "2d", 0, 0.5, 0.5], ["O", "4i", 0.1096, 0, 0.3826], ["O", "4i", 0.3881, 0, 0.1392]]}}, "values": {"formation_energy_eV_per_atom": -2.375, "energy_above_hull_meV_per_atom": 0, "band_gap_eV": 3.16, "gap_is_direct": true, "least_direct_gap_eV": 3.16, "density_g_per_cm3": 4.26, "volume_Å3_per_atom": 7.98, "magnetic_order": "none", "dimensions_of_bonding": 3, "is_polar": false, "nearest_neighbours_Å": {"Al–O": 1.9, "Co–O": 1.92, "Li–O": 2.06}, "neighbours": {"Li": "6 O at 2.06 to 2.12 Å [LiO₆ octahedron, angles 82 to 97°]", "Co": "6 O (4 at 1.92 and 2 at 1.93 Å) [CoO₆ octahedron, angles 85 to 95°]", "Al": "6 O (2 at 1.90 and 4 at 1.91 Å) [AlO₆ octahedron, angles 85 to 95°]", "O1": "2 Al at 1.91 Å, 1 Co at 1.93 Å and 3 Li (2 at 2.07 and 1 at 2.12 Å)", "O2": "1 Al at 1.90 Å, 2 Co at 1.92 Å and 3 Li (1 at 2.06 and 2 at 2.11 Å)"}, "shortest_distances_of_other_pairs_Å": {"Li–Li": 2.77, "Co–Al": 2.8, "Co–Co": 2.8, "Al–Al": 2.8, "Li–Co": 2.81, "Li–Al": 2.82}, "lowest_mixture_of_other_formulas": [{"formula": "Li3CoAl2O6", "space_group": "C2/m", "share_of_atoms": 0.75, "formation_energy_eV_per_atom": -2.599, "structure_is_by_analogy": true}, {"formula": "LiCoO2", "space_group": "R-3m", "share_of_atoms": 0.25, "formation_energy_eV_per_atom": -1.699, "structure_is_from": "the Materials Project"}], "energy_above_that_mixture_meV_per_atom": -1}, "notes_on_the_results": {"notes": ["Through its 6 O, Li shares edges with 6 Li, 3 Co and 3 Al, and corners with 3 Co and 3 Al. Through its 6 O, Co shares edges with 6 Li, 2 Co and 4 Al, and corners with 6 Li. Through its 6 O, Al shares edges with 6 Li, 4 Co and 2 Al, and corners with 6 Li.", "Learned potentials relaxed some other structures of this formula and put them higher, and DFT didn't calculate them. The nearest are in space groups Pc and Pmn2_1, and are estimated to lie about 135 and 140 meV per atom higher.", "This is the lowest state found from five collinear starts. With the two compared states relaxed and with the full k-points, this state lies 731 meV per Co below parallel spins. Of the final runs with clear moments, the lowest is antiferromagnetic, with moments of up to 3.0 μB, and lies 717 meV per Co above the ground state.", "Occupations of the d shells' natural orbitals, out of 1 for each spin, with U = 2.3 eV on Co: Co, 1.00 × 3, 0.34, 0.32 in both spins.", "A run that starts from free atoms' orbitals, with high parallel spins, ends instead in another insulating state with moments of 3.0 μB. That lies 145 meV per atom above the lowest state that a search of the orbitals finds, with both on a starting guess that a learned potential had relaxed and DFT hadn't.", "The band gap is direct, at the zone-boundary point k = (1, 0, −0.5). Here k is in the reciprocal axes of the conventional cell."]}, "run_times": {"relaxation_and_ground_state": ["r²SCAN+U single point, 18 runs: from 5 s (8 atoms, 96 k-points, light settings) to 53 s (16 atoms, 120 k-points, spin-polarised, light settings) on 4 vCPUs (Intel Xeon), summing to 7.2 min.", "r²SCAN+U single point (16 atoms, 144 k-points, spin-polarised, light settings): 13 s on 16 vCPUs (Intel Xeon).", "r²SCAN+U search for the lowest filling of the orbitals, 2 runs (8 atoms, 36 k-points, spin-polarised, light settings): 82 to 91 s each on 4 vCPUs (Intel Xeon).", "r²SCAN+U relaxation (8 atoms, 128 k-points, 7 steps): 7 s on 4 vCPUs (Intel Xeon).", "r²SCAN+U relaxation, 6 runs (spin-polarised): from 26 s (16 atoms, 308 k-points, 2 steps) to 49 s (16 atoms, 160 k-points, 12 steps) on 16 vCPUs (Intel Xeon), summing to 3.4 min.", "r²SCAN+U single point with band energies (8 atoms, 648 k-points, bands at 276 k-points): 11 s on 16 vCPUs (Intel Xeon).", "r²SCAN+U single point with band energies (8 atoms, 648 k-points, bands at 28 k-points): 7 s on 4 vCPUs (Intel Xeon).", "Together these used 1.7 vCPU-hours."]}}